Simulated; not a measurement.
{"formula": "Na3EuF7", "space_group": "Cm", "property": "refractive index and optical absorption", "method": {"name": "r²SCAN by independent particles, moved to HSE06's gap, without excitons, local fields, phonons or spin–orbit coupling", "program": "dft", "known_error": "We have no test on magnets, and in our tests on 54 other crystals with direct gaps over 1.2 eV, it missed the refractive index measured below the gap by 3% on average."}, "notes": ["Spin–orbit coupling, which is left out, splits a partly filled f shell, and may change the gap and this spectrum markedly.", "The onsets share the error of HSE06's gap. We have no test on trivalent europium, whose empty 4f level may set the gap, and in our tests on three chalcogenides of divalent europium, whose gaps start from 4f levels, HSE06 was 1 to 1.5 eV narrower than the measured gap.", "Coordinates of k are in the reciprocal axes of the conventional cell.", "The remaining notes are on the crystal's structure and ground state.", "r²SCAN puts Eu's filled 4f levels too high, which narrows the gap of a compound of divalent Eu or closes it, and its volume can be 5% too small. It also binds trivalent Eu too weakly, by about 0.6 eV for each Eu atom beyond its usual error, in our test against measurement.", "Beside the open 4f shell of trivalent Ce, Eu or Yb, the gap in r²SCAN usually opens at the 4f levels, and was 4 to 8 times too narrow in our tests on five oxides.", "r²SCAN can choose the wrong magnetic order, or give one to a crystal that really has none."], "caution": "Some of these results are doubtful; see the notes after them.", "values": {"refractive_index_at_long_wavelengths": 1.86, "electronic_permittivity": 3.47, "refractive_index_at_589_nm": 1.16, "refractive_index_at_589_nm_by_polarisation": {"along b": 1.26, "at 6° from a": 1.04, "nearly perpendicular to the ab plane": 1.25}, "birefringence_at_long_wavelengths": 0.321, "birefringence_at_589_nm": 0.218, "abbe_number": null, "onset_of_direct_absorption_at_1_per_μm_eV": 1.38, "onset_above_band_gap_eV": 0.17, "onset_of_direct_absorption_at_10_per_μm_eV": 1.41, "direct_absorption_at_589_nm_per_μm": 16, "efficiency_of_an_ideal_solar_cell_0.5_μm_thick_by_direct_absorption_percent": 28.3}, "structure": {"cell": {"a": 7.928, "b": 7.501, "c": 6.59, "beta": 126.41}, "sites": [["Na", "2a", 0, 0, 0], ["Na", "4b", -0.0012, 0.2703, 0.5399], ["Eu", "2a", 0.4558, 0, 0.002], ["F", "2a", 0.1017, 0, 0.7411], ["F", "2a", 0.3577, 0, 0.2623], ["F", "2a", 0.6676, 0, 0.89], ["F", "4b", 0.1235, 0.2831, 0.2622], ["F", "4b", 0.3556, 0.2331, 0.761]], "relaxed_in": "r²SCAN", "starting_structure": "a calculated one from the Alexandria database"}, "ground_state": {"method": "r²SCAN", "program": "dft", "energy_above_hull_meV_per_atom": 34, "magnetic_order": "ferromagnetic"}, "notes_on_the_results": {"notes": ["Every transition is moved up by 0.85 eV, which makes the least direct gap 1.38 eV, as in HSE06. The band gap in HSE06 is 1.21 eV, and without phonons nothing is absorbed between the two.", "The transition across r²SCAN's least direct gap, at the zone-boundary point k = (0, 0, 0.5), is weak: its Kane energy 2|p|²/m is 0.02 eV, as a mean over polarisations. That is summed over the 2 transitions within about 0.03 eV of the lowest. No transition at that point up to 3.0 eV higher has a mean Kane energy of 1 eV. But absorption is strong just above that gap, so the transition across the least direct gap doesn't describe the edge.", "Up to 8 eV, the mean ε₂, smoothed by 0.1 eV, has peaks of 3.8 at 1.5 eV, 1.8 at 3.7 eV and 0.32 at 6.5 eV.", "Light of 589 nm lies above the direct gap, so the index there is the real part of a complex one, which we haven't tested and which can change fast with the wavelength. The mean index doesn't rise from 656 nm to 486, where it is 1.70 and 1.12, so it has no Abbe number.", "Sunlight (AM1.5G) offers 39.6 mA/cm² above the band gap of 1.21 eV, of which a film 500 nm thick on a mirror, with no reflection at its front, absorbs 33.7 by direct transitions. With only the radiative loss of a perfect absorber with that gap, a film's efficiency would be 28.3%. That is as uncertain as the absorption near the edge.", "The shift exceeds the gap that it corrects, so the strength of the absorption near the edge is uncertain. Where that absorption is strong, the index is uncertain too, even at long wavelengths. In a magnet one shift for all transitions is crude, and those within an ion's own shell, which colour many such crystals, are missing. r²SCAN misplaces the f levels of Eu, so the transitions from or to them are unreliable.", "The remaining notes are on the crystal's structure and ground state.", "Its Eu has a moment of about 6 μB, which marks it as trivalent, or nearly so. The real trivalent ion has no moment in its ground state, since its orbital moment, which is left out here, cancels its spin. r²SCAN also puts its one empty majority-spin 4f level at or just above the Fermi level, which closes any real gap or makes it far too narrow."]}, "run_times": {"this_property": ["HSE06 single point with band energies (11 atoms, 48 k-points, bands at 4 k-points, spin-polarised): 50 s on 16 vCPUs (Intel Xeon).", "r²SCAN single point with independent-particle optics (11 atoms, 384 k-points, 96 bands, k·p interpolation between the k-points, spin-polarised): 1.8 min on 16 vCPUs (Intel Xeon).", "r²SCAN single point with independent-particle optics (11 atoms, 384 k-points, 1 k-point for the optics, 27 empty bands, spin-polarised): 87 s on 16 vCPUs (Intel Xeon).", "Together these used 65 vCPU-minutes."]}}